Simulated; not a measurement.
{"material": "amorphous Y₀.₆B₀.₄O₀.₉₁N₀.₃₉ on GaN", "family": "amorphous insulators on GaN and silicon carbide", "design": {"channel": "GaN", "host": "Y", "guest": "B", "share": 0.4, "nitrogen": 0.3}, "what": "one cell of amorphous Y₀.₆B₀.₄O₀.₉₁N₀.₃₉", "formula": "Y30B20N20O45", "method": "Quenched from the melt with the learned potential PET-MAD, which also gave the vibrations, and relaxed with its cell in r²SCAN (our DFT code). The gap with vibrations is from one snapshot, so its difference from the gap at rest is noisy. A gap is at Γ. It passes over one filled level for every 20 anions, and up to as many empty ones that are spread over fewer than ten atoms. The optical permittivity is from r²SCAN in VASP.", "check_against_measurements": {"summary": "Barriers for holes were compared with 18 photoemission values from three groups, mostly of simple oxides on GaN. A change of insulator within one group's values was 0.63 eV off, against 1.03 eV for predicting no change, but among the metal oxides alone it was hardly better than predicting no change. Barriers for electrons failed the same check (1.6 eV off, no better than no change), and oxynitrides, the interface's own dipole and the other properties are unchecked.", "properties": {"barrier for holes": {"bar": "missed, with an error in a change of 0.63 eV, where 0.5 was allowed and predicting no change gives 1.03", "least_change_taken_as_resolved": "0.65 eV"}}, "failed": {"barrier for electrons": "an error in a change of 1.63 eV, against a bar of 0.50 and 1.60 for predicting no change"}}, "known_limit": "Against 12 measured cases on GaN and SiC, ten of this method's conduction edges were within about 0.8 eV, as often high as low. MgO's was about 3 eV too low, and that of an oxide of Al and Ti 1.5 eV too high. So a change in the barrier for electrons between insulators was no better than predicting none.", "caveats": ["By our own rule, a cell is partly crystallised if its cations' strongest Bragg peak is over half a perfect crystal's. Glassy ones have 0.15 to 0.4 of it, and some lie between.", "The hybrid's gaps of these glasses can miss those of real films by about 2 eV either way. Silica's is 9.9 eV against a measured 8.9 (Afanas'ev and Stesmans, 2000), and MgO's barriers on GaN are 2.3 eV for holes and 0.1 for electrons, against a measured 1.2 and 2.8 (Supardan and colleagues, 2019)."], "quench_ps": 13.8, "partly_crystallised": false, "density_g_cm3": 4.189, "optical_permittivity_zz": 3.811, "gap_ev": {"r2scan": 3.373, "hse06": 4.216, "dielectric_dependent_pbe0": 5.047, "dielectric_dependent_pbe0_with_vibrations": 4.867}, "cations": {"B": {"anions_around": 2.75, "median_bond_angstrom": 1.392}, "Y": {"anions_around": 6.7, "median_bond_angstrom": 2.346}}, "largest_force_left_ev_angstrom": 0.087, "structure_from_learned_potential": {"lattice_angstrom": [[11.727, 0.0, 0.0], [0.0, 11.727, 0.0], [0.0, 0.0, 11.727]], "sites_fractional": [["N", 0.4623, 0.1786, 0.9], ["B", 0.7607, 0.6388, 0.1522], ["N", 0.0632, 0.0501, 0.9934], ["N", 0.543, 0.1325, 0.6089], ["B", 0.6563, 0.1456, 0.6065], ["O", 0.1575, 0.3669, 0.3396], ["Y", 0.0967, 0.8685, 0.0257], ["Y", 0.8658, 0.9169, 0.6949], ["Y", 0.5876, 0.9396, 0.6717], ["Y", 0.4793, 0.1943, 0.4211], ["O", 0.5661, 0.3585, 0.7719], ["B", 0.5191, 0.2743, 0.16], ["O", 0.7681, 0.1174, 0.9453], ["Y", 0.0631, 0.2451, 0.2326], ["O", 0.9738, 0.4805, 0.9734], ["Y", 0.3238, 0.4297, 0.2817], ["B", 0.5953, 0.4655, 0.7372], ["Y", 0.8617, 0.0724, 0.4415], ["N", 0.8926, 0.4001, 0.5155], ["Y", 0.8364, 0.4914, 0.8533], ["N", 0.4093, 0.7857, 0.1698], ["N", 0.5221, 0.7226, 0.9849], ["Y", 0.6901, 0.7897, 0.9269], ["O", 0.7598, 0.6524, 0.0334], ["O", 0.2595, 0.7814, 0.3717], ["Y", 0.8023, 0.7721, 0.3974], ["O", 0.8381, 0.7145, 0.2097], ["N", 0.7682, 0.1301, 0.6045], ["Y", 0.0595, 0.5302, 0.3829], ["N", 0.0302, 0.8184, 0.6135], ["O", 0.1963, 0.5413, 0.8562], ["Y", 0.4143, 0.5072, 0.5379], ["N", 0.7815, 0.5925, 0.4822], ["O", 0.0683, 0.6151, 0.5708], ["O", 0.4881, 0.4877, 0.3683], ["O", 0.4317, 0.9839, 0.8014], ["O", 0.6572, 0.2833, 0.3608], ["B", 0.8402, 0.507, 0.5513], ["Y", 0.8734, 0.4434, 0.1282], ["N", 0.4209, 0.2672, 0.2263], ["Y", 0.1311, 0.6772, 0.7365], ["B", 0.725, 0.0089, 0.9293], ["Y", 0.3445, 0.3398, 0.0014], ["N", 0.829, 0.7274, 0.7994], ["B", 0.9599, 0.6957, 0.1927], ["B", 0.1425, 0.1197, 0.0362], ["Y", 0.4543, 0.8487, 0.3581], ["O", 0.5283, 0.3433, 0.0632], ["O", 0.4255, 0.508, 0.9379], ["O", 0.1125, 0.2747, 0.6203], ["N", 0.7032, 0.5466, 0.2013], ["B", 0.9192, 0.3411, 0.415], ["O", 0.7398, 0.8463, 0.5808], ["O", 0.5843, 0.4993, 0.6251], ["Y", 0.669, 0.4747, 0.3709], ["B", 0.139, 0.2047, 0.7111], ["O", 0.7353, 0.4112, 0.9908], ["O", 0.2356, 0.9074, 0.1686], ["O", 0.4308, 0.8943, 0.5637], ["O", 0.1643, 0.952, 0.5212], ["B", 0.0568, 0.9366, 0.5758], ["B", 0.2693, 0.4704, 0.7957], ["O", 0.9195, 0.3906, 0.3089], ["B", 0.0354, 0.7218, 0.5335], ["Y", 0.4084, 0.662, 0.8325], ["N", 0.21, 0.1961, 0.0869], ["N", 0.7133, 0.954, 0.8203], ["N", 0.4829, 0.0215, 0.2935], ["O", 0.9374, 0.2709, 0.1049], ["Y", 0.1275, 0.5705, 0.0373], ["O", 0.7525, 0.1169, 0.2922], ["Y", 0.7, 0.6598, 0.65], ["O", 0.8389, 0.5213, 0.6692], ["Y", 0.9191, 0.2563, 0.6537], ["B", 0.4694, 0.7533, 0.0788], ["N", 0.5212, 0.7485, 0.6866], ["Y", 0.2848, 0.9443, 0.673], ["Y", 0.0974, 0.8849, 0.3289], ["O", 0.0169, 0.7987, 0.1751], ["O", 0.6413, 0.8352, 0.3246], ["Y", 0.9414, 0.1991, 0.9399], ["O", 0.9638, 0.2288, 0.421], ["B", 0.9277, 0.73, 0.8543], ["B", 0.4474, 0.0767, 0.8592], ["O", 0.6945, 0.9471, 0.0288], ["B", 0.4475, 0.7724, 0.5904], ["N", 0.0094, 0.5869, 0.1971], ["B", 0.2981, 0.6887, 0.4304], ["O", 0.6404, 0.5467, 0.8138], ["O", 0.8364, 0.3056, 0.8131], ["N", 0.3952, 0.6985, 0.5087], ["O", 0.3105, 0.1327, 0.4137], ["Y", 0.3133, 0.0919, 0.2323], ["O", 0.2568, 0.5779, 0.4083], ["O", 0.0113, 0.7265, 0.4182], ["Y", 0.6446, 0.9837, 0.2117], ["O", 0.3948, 0.3223, 0.5371], ["O", 0.2376, 0.7416, 0.0535], ["O", 0.6241, 0.2095, 0.1727], ["N", 0.0314, 0.7344, 0.9001], ["Y", 0.5892, 0.5254, 0.0271], ["O", 0.9088, 0.9194, 0.3654], ["N", 0.9881, 0.0344, 0.5939], ["B", 0.6824, 0.2082, 0.2768], ["O", 0.2367, 0.1337, 0.6975], ["O", 0.2536, 0.459, 0.1144], ["B", 0.2927, 0.8086, 0.1335], ["O", 0.3262, 0.5272, 0.7087], ["O", 0.1134, 0.0776, 0.3054], ["O", 0.2704, 0.7878, 0.766], ["Y", 0.1488, 0.149, 0.4843], ["O", 0.0575, 0.1987, 0.793], ["Y", 0.6509, 0.264, 0.9169], ["Y", 0.4087, 0.2567, 0.7053], ["O", 0.2833, 0.3569, 0.8168]]}, "structure_after_r2scan": {"lattice_angstrom": [[11.232, -0.29, -0.087], [-0.29, 11.842, -0.202], [-0.087, -0.202, 11.586]], "sites_fractional": [["N", 0.4648, 0.1695, 0.9], ["B", 0.7554, 0.6391, 0.1542], ["N", 0.1631, 0.9927, 0.9066], ["N", 0.5424, 0.1158, 0.5926], ["B", 0.6612, 0.1232, 0.5924], ["O", 0.1165, 0.4332, 0.2337], ["Y", 0.1248, 0.8291, 0.9889], ["Y", 0.8717, 0.9409, 0.6953], ["Y", 0.5773, 0.928, 0.6902], ["Y", 0.4803, 0.2219, 0.4042], ["O", 0.5807, 0.3436, 0.7655], ["B", 0.524, 0.2665, 0.1335], ["O", 0.7966, 0.1268, 0.9488], ["Y", 0.0571, 0.2516, 0.2446], ["O", 0.994, 0.4307, 0.9973], ["Y", 0.318, 0.4094, 0.2709], ["B", 0.6079, 0.453, 0.7372], ["Y", 0.8803, 0.0799, 0.4206], ["N", 0.8728, 0.406, 0.5462], ["Y", 0.863, 0.4976, 0.8729], ["N", 0.4326, 0.8314, 0.1661], ["N", 0.5415, 0.7217, 0.9973], ["Y", 0.7234, 0.8102, 0.9678], ["O", 0.7707, 0.6338, 0.0319], ["O", 0.2536, 0.7409, 0.3609], ["Y", 0.7743, 0.779, 0.4066], ["O", 0.8132, 0.7403, 0.2007], ["N", 0.7788, 0.1118, 0.5974], ["Y", 0.0612, 0.5735, 0.3605], ["N", 0.0596, 0.8397, 0.6206], ["O", 0.1909, 0.5052, 0.8723], ["Y", 0.4004, 0.485, 0.5465], ["N", 0.789, 0.6028, 0.5081], ["O", 0.0929, 0.6398, 0.5525], ["O", 0.4863, 0.4261, 0.3871], ["O", 0.4248, 0.9631, 0.8256], ["O", 0.6707, 0.2868, 0.3413], ["B", 0.8558, 0.525, 0.5764], ["Y", 0.8731, 0.4443, 0.1496], ["N", 0.4134, 0.2547, 0.1831], ["Y", 0.1174, 0.6292, 0.737], ["B", 0.7312, 0.0246, 0.9428], ["Y", 0.3531, 0.3371, 0.9834], ["N", 0.8374, 0.7716, 0.8107], ["B", 0.9393, 0.7291, 0.1679], ["B", 0.1598, 0.0866, 0.9747], ["Y", 0.4087, 0.8724, 0.3986], ["O", 0.5423, 0.3415, 0.0456], ["O", 0.4402, 0.5018, 0.9068], ["O", 0.1187, 0.269, 0.6266], ["N", 0.6966, 0.5539, 0.2143], ["B", 0.9087, 0.3669, 0.4368], ["O", 0.7361, 0.845, 0.595], ["O", 0.5807, 0.4913, 0.6296], ["Y", 0.6827, 0.4723, 0.3878], ["B", 0.1424, 0.1967, 0.7151], ["O", 0.7503, 0.4091, 0.9997], ["O", 0.2306, 0.9044, 0.1724], ["O", 0.3972, 0.8702, 0.5962], ["O", 0.1829, 0.9572, 0.4903], ["B", 0.0774, 0.9481, 0.5583], ["B", 0.2655, 0.4562, 0.7937], ["O", 0.8982, 0.4348, 0.3421], ["B", 0.0513, 0.7459, 0.5352], ["Y", 0.4031, 0.6651, 0.8475], ["N", 0.1549, 0.1762, 0.0507], ["N", 0.7086, 0.9615, 0.8366], ["N", 0.435, 0.0455, 0.3229], ["O", 0.9067, 0.2655, 0.1396], ["Y", 0.1414, 0.5458, 0.0643], ["O", 0.735, 0.1052, 0.2918], ["Y", 0.7052, 0.6672, 0.6726], ["O", 0.8969, 0.5586, 0.6902], ["Y", 0.9203, 0.2534, 0.655], ["B", 0.4871, 0.7706, 0.0837], ["N", 0.5141, 0.7359, 0.7001], ["Y", 0.2409, 0.9275, 0.7269], ["Y", 0.0723, 0.8908, 0.3094], ["O", 0.9898, 0.829, 0.1288], ["O", 0.6037, 0.8573, 0.3595], ["Y", 0.9662, 0.2422, 0.9599], ["O", 0.9613, 0.2621, 0.4218], ["B", 0.9286, 0.7238, 0.8583], ["B", 0.444, 0.0625, 0.8737], ["O", 0.6931, 0.9742, 0.0478], ["B", 0.4357, 0.7547, 0.6033], ["N", 0.9961, 0.6283, 0.1866], ["B", 0.3048, 0.6605, 0.4256], ["O", 0.6705, 0.5299, 0.8135], ["O", 0.8495, 0.3169, 0.8154], ["N", 0.4028, 0.6787, 0.5073], ["O", 0.2431, 0.2425, 0.3345], ["Y", 0.2901, 0.1032, 0.2076], ["O", 0.2639, 0.5461, 0.406], ["O", 0.0019, 0.7536, 0.4252], ["Y", 0.5963, 0.9789, 0.2245], ["O", 0.3665, 0.2879, 0.5408], ["O", 0.2581, 0.7285, 0.072], ["O", 0.6239, 0.1993, 0.1555], ["N", 0.0159, 0.6695, 0.9065], ["Y", 0.5964, 0.5225, 0.0188], ["O", 0.8835, 0.9174, 0.351], ["N", 0.0077, 0.0425, 0.5752], ["B", 0.6862, 0.2023, 0.2617], ["O", 0.2378, 0.1246, 0.6958], ["O", 0.3104, 0.4708, 0.1024], ["B", 0.3055, 0.8185, 0.1418], ["O", 0.2934, 0.5303, 0.7049], ["O", 0.0779, 0.0772, 0.3162], ["O", 0.2372, 0.765, 0.8155], ["Y", 0.1793, 0.1524, 0.4902], ["O", 0.058, 0.1896, 0.7978], ["Y", 0.6711, 0.26, 0.9131], ["Y", 0.4209, 0.228, 0.7048], ["O", 0.296, 0.3464, 0.7956]]}, "run_times": ["r²SCAN and HSE06 on the channel's crystal in our DFT code (4 atoms): 11 s on 16 vCPUs (Intel Xeon).", "melt, quench and vibrations of the glass with PET-MAD, 6 runs (115 atoms): 1,959 to 2,576 s each on 4 vCPUs (AMD EPYC).", "r²SCAN relaxation of the glass in our DFT code, 6 runs (115 atoms): 217 to 849 s each on 16 vCPUs (Intel Xeon).", "levels of the glass in our DFT code, once with HSE06 and twice with dielectric-dependent PBE0, 6 runs (115 atoms): 375 to 1,295 s each on 16 vCPUs (Intel Xeon).", "melt and quench of the insulator on the channel with PET-MAD, 10 runs (291 atoms): 919 to 2,145 s each on 16 vCPUs (AMD EPYC).", "r²SCAN relaxation of the stack in our DFT code, 10 runs (381 atoms): 495 to 1,134 s each on 16 vCPUs (Intel Xeon)."]}